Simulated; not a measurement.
{"formula": "Gd3MnAlS7", "space_group": "P6_3", "property": "Mössbauer parameters", "of": {"nucleus": "155Gd"}, "method": {"name": "r²SCAN", "program": "dft", "known_error": "In our tests its isomer shifts missed 17 measured ones by 0.02 mm/s on average, of a range of 0.7."}, "notes": ["The parameters are for atoms at rest. Velocities are for the γ ray of 86.5 keV. The coupling is eQVzz, for the ground level's tabulated quadrupole moment Q of +1270 mb (Stone, IAEA, INDC(NDS)-0833, 2021).", "The isomer shift is against a source in SmPd₃, from the density at the nucleus by a straight line that is fitted to the measured shifts of 17 sites. Thirteen of those sites are in closely related silicides, and none is in an oxide. In our tests on three metals, Vzz was 0.4 to 1.6 times the measured one.", "Spin–orbit coupling is left out, which can move the gradients at and beside Gd. In our tests it moved some heavy elements' by next to nothing, and Bi's in Bi₂Se₃ by over half.", "The gradients are those of the magnetic state, whose order, uneven filling of the orbitals or slight distortion can give a site a gradient or an asymmetry that the structure's symmetry forbids.", "The remaining notes are on the crystal's structure and ground state.", "r²SCAN can choose the wrong magnetic order, or give one to a crystal that really has none."], "caution": "The crystal's structure or ground state is in some doubt; see the notes after the results.", "values": {"sites": {"Gd": {"isomer_shift_mm_per_s": 0.58, "quadrupole_coupling_mm_per_s": -4.91, "Vzz_1e21_V_per_m2": -11.2, "asymmetry": 0.32, "Vzz_axis": "at 44° to its shortest bond (to S)"}}}, "structure": {"cell": {"a": 9.764, "c": 6.155}, "sites": [["Gd", "6c", 0.1512, 0.3791, 0], ["Mn", "2a", 0, 0, 0.3169], ["Al", "2b", "1/3", "2/3", 0.423], ["S", "2b", "1/3", "2/3", 0.7856], ["S", "6c", 0.1016, 0.2407, 0.582], ["S", "6c", 0.0941, 0.5732, 0.27]], "relaxed_in": "r²SCAN", "starting_structure": "a calculated one from the Materials Project"}, "ground_state": {"method": "r²SCAN", "program": "dft", "energy_above_hull_meV_per_atom": 2, "magnetic_order": "antiferromagnetic"}, "notes_on_the_results": {"notes": ["No hyperfine field is given, since in our tests at Eu and Gd its contact part was 3 to 8 times the whole measured field.", "The remaining notes are on the crystal's structure and ground state.", "Without a U, the gap in r²SCAN of a compound with moments on an open d shell can be several times too narrow."]}, "run_times": {"this_property": ["r²SCAN single point with electric field gradients (48 atoms, 48 k-points, spin-polarised): 6.6 min on 16 vCPUs (AMD EPYC)."]}}